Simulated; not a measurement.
{"formula": "BaHfS3", "space_group": "P4/mbm", "property": "Bader charges", "method": {"name": "r²SCAN, with Bader's analysis of the density", "program": "our DFT code", "known_error": "In our tests on over 100 crystals, our DFT code's and VASP's mean charges of an element differed by 0.01 e in the median, and by about 0.3 e at most, in perchlorates, where our DFT code's match a calculation with all the electrons."}, "notes": ["A Bader charge is not an oxidation state: in a salt it's usually smaller, and in an alloy it also counts how the atoms share the space.", "Our own script averages the atoms' charges, and gives any maximum of the density on a bond between two like atoms of a non-metal or metalloid to those atoms.", "The values leave out spin–orbit coupling.", "The remaining notes are on the crystal's structure and ground state.", "The gap in r²SCAN is typically 20 to 30% too narrow, by our tests."], "caution": "The crystal's structure or ground state is in some doubt; see the notes after the results.", "values": {"mean_charges_e": {"Ba": 1.56, "Hf": 2.27, "S": -1.27}, "mean_basin_volumes_Å3": {"Ba": 26.7, "Hf": 12.1, "S": 28.2}}, "structure": {"cell": {"a": 6.971, "c": 5.08}, "sites": [["Ba", "2c", 0, 0.5, 0.5], ["Hf", "2a", 0, 0, 0], ["S", "2b", 0, 0, 0.5], ["S", "4g", 0.2019, 0.7019, 0]], "relaxed_in": "r²SCAN", "starting_structure": "a calculated one from the Alexandria database"}, "ground_state": {"method": "r²SCAN", "program": "our DFT code", "energy_above_hull_meV_per_atom": 11, "magnetic_order": "none"}, "notes_on_the_results": {"notes": ["The remaining notes are on the crystal's structure and ground state.", "The crystal lies 11 meV per atom above another structure of this formula, one from the Materials Project in space group Pnma."]}, "run_times": {"this_property": ["Our DFT code, r²SCAN single point with Bader charges (10 atoms, 160 k-points): 14 s on 4 vCPUs (AMD EPYC)."]}}